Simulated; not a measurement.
{"formula": "Ca(SH)Br", "space_group": "P6_3mc", "property": "band gap", "method": {"name": "HSE06, without phonons or spin–orbit coupling, but for the values that name the coupling", "program": "dft", "known_error": "In our tests on crystals other than halides to which it gave 4 to 6 eV, HSE06 missed 14 measured band gaps by 0.4 eV on average, nearly always too narrow, and 28 edges of absorption by as much, either way."}, "structure": {"cell": {"a": 4.305, "c": 12.145}, "sites": [["Ca", "2b", "1/3", "2/3", 0], ["H", "2a", 0, 0, 0.2123], ["S", "2a", 0, 0, 0.1019], ["Br", "2b", "1/3", "2/3", 0.365]], "relaxed_in": "r²SCAN+rVV10", "starting_structure": "a calculated one, made by putting other elements into a structure from the Materials Project or the Crystallography Open Database and relaxing it with the learned potential PET-OMat"}, "values": {"band_gap_eV": 5.33, "gap_type": "direct", "valence_top_at": "Γ", "conduction_bottom_at": "Γ", "least_direct_gap_eV": 5.33, "band_gap_with_spin_orbit_eV": 5.27}, "ground_state": {"method": "r²SCAN+rVV10", "program": "dft", "energy_above_hull_meV_per_atom": 29, "band_gap_eV": 4.52, "magnetic_order": "none"}, "notes_on_the_results": {"notes": ["The gap with spin–orbit coupling is HSE06's, less the 0.06 eV that the coupling takes from the gap in r²SCAN on this structure."]}, "run_times": {"this_property": ["HSE06 single point with band energies (8 atoms, 50 k-points, bands at 3 k-points): 12 s on 16 vCPUs (AMD EPYC).", "r²SCAN single point, 2 runs (8 atoms): 7 s (54 k-points) and 9 s (243 k-points) on 4 vCPUs (Intel Xeon).", "r²SCAN single point with band energies, 2 runs (8 atoms, 54 k-points): 9 s (bands at 8 k-points) and 11 s (bands at 49 k-points) on 4 vCPUs (Intel Xeon).", "r²SCAN+SOC single point with band energies (8 atoms, 54 k-points, with a search for the band edges over many further k-points): 8 s on 16 vCPUs (AMD EPYC).", "Together these used 7.7 vCPU-minutes.", "Of these, the runs added for a study of the band edges with spin–orbit coupling (methods run: r²SCAN, r²SCAN+SOC) used 4.5 vCPU-minutes.", "A calculation may also rest on runs that weren't added for it."]}}